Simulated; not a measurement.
{"material": "amorphous Sc₂O₃", "defect": "Nb in place of Sc", "method": "These results are calculated by density functional theory, in the hybrid HSE06 unless a key names another functional. The film is modelled by 6 periodic cells, with no surface, which were chosen from 11 for a low energy and a wide gap. First the learned potential PET-MAD-S 1.6 quenched them from the melt at about 300 K/ps, with springs to keep hot anions from pairing. r²SCAN then aged each by keeping whichever of over 100 local disturbances lowered it, and r²SCAN+rVV10 relaxed it to zero stress. Plain r²SCAN then relaxed its atoms once more. Each site is a random Sc atom of a cell. The film only relaxes about the defect, and isn't melted or annealed with it, so an impurity that was there during growth may be bonded otherwise. Our plane-wave PAW DFT code relaxed each charge at fixed volume and spin, first in r²SCAN (500 eV) from distorted starts and from the neighbouring charges' structures, and then in HSE06 (450 eV) from the best of those, at Γ. Spin–orbit coupling and zero-point motion are left out. Charged cells have Kumagai and Oba's correction, and vertical levels that of Gake et al., both in our own code, with the film's dielectric constants from perturbation theory in r²SCAN, at Γ in one to three of its cells.", "known_error": "In our tests, mostly on vacancies, H and main-group guests in oxides and nitrides, a site's thermodynamic level in HSE06 moved by 0.05 eV in VASP at the same structures (root mean square), by 0.2 in a cell four times as large, and by 0.2 with 60% more starts, which moved a mean of six sites by 0.1. Most hardly moved, and a few by 1 eV or more. Those starts moved HSE06's vertical levels by 0.4 eV, and formation energies in both HSE06 and r²SCAN by 0.2, apart from two sites in Si₃N₄. Where we compared them, HSE06's gaps of such cells lay from about 1.5 eV under measured ones (SiO₂ and AlN) to about 1 over (Nb₂O₅), so whether a level near an edge is in a real film's gap isn't settled.", "check_against_measurements": "In HSE06, eleven vertical levels in amorphous oxides were 0.9 eV from measured absorption, photoemission and detrapping energies (root mean square), which misses our bar of 0.6, though an absorption also has the attraction that these leave out. The error in a change was 1.2 eV, against 2.1 for predicting none. HSE06's thermodynamic levels in two silicate glasses failed against redox potentials in melts: under 80% of pairs were in order, and changes were worse than predicting none. A melt compensates each charge and these cells don't, and the errors follow the defect's charge, by about 1 eV for each unit.", "definitions": "A level is the Fermi level at which two relaxed charges are equal in energy, whatever barrier lies between them. A vertical level keeps the atoms of its first charge, and has no attraction between electron and hole. Each method's edges are its own highest filled and lowest empty levels of the same cell with nothing added. They can be tail states, and they and the film's own traps can lie on the miscoordinated atoms that a fast quench leaves. U is the level at which a charge gains an electron less that at which it loses one. It is given only at sites where every carrier is on or beside the defect, and the spin on the Nb changes in both steps with no bond between anions made or broken, so its mean needn't be the difference of the mean levels. A carrier counts as spread if under about half of it lies in a sphere of 15 atoms' volume. So small a cell can't hold a shallow, hydrogen-like state. A state with no unpaired electron is spin-restricted. Each method has its own state of each charge, which is the lowest that it found, except that one with a spread carrier has to be 0.7 eV lower to count, and one with a carrier trapped elsewhere 0.5 eV. Charges that weren't tried can be lower, as the film itself can trap further carriers. A bond is any contact within 0.45 Å of the covalent radii's sum that no third atom bridges at over 80°. Formation energies have the Fermi level at the method's own valence edge, and exchange atoms with bcc Nb and hcp Sc. They leave out what the glass itself gained, where undoing the defect shows a gain. If the Nb held all the change, its formal valence would be the charge plus 3. An atom's spin or share is that in its Voronoi cell.", "charges_tried": ["+2", "+1", "0", "−1"], "site": "6 of 6", "place_angstrom": [3.73, 1.02, 1.32], "bonds_of_the_Sc_that_was_there_in_r2scan": "O at 1.98, O at 2.03, O at 2.04, O at 2.20, O at 2.23, O at 2.38 Å", "the_host_cells_atoms_by_number_of_bonds_in_r2scan": {"O": {"3": 11, "4": 47, "5": 5}, "Sc": {"5": 11, "6": 26, "7": 5}}, "structure_before_relaxing_made_from_the_r2scan_host": {"lattice_angstrom": [[10.749, 0.004, 0.119], [0.006, 10.828, -0.389], [0.119, -0.389, 11.073]], "positions_angstrom": {"O1": [7.87, 3.09, 1.65], "O2": [8.05, 6.37, 4.39], "O3": [10.41, 5.9, 5.78], "O4": [9.61, 8.1, 2.52], "O5": [0.47, 0.42, 10.65], "O6": [5.82, 0.09, 9.94], "O7": [10.68, 8.54, 6.09], "O8": [8.49, 8.98, 4.66], "O9": [9.65, 0.44, 4.93], "O10": [7.33, 9.63, 2.13], "O11": [8.49, 6.71, 7.61], "O12": [3.04, 10.02, 10.82], "O13": [5.06, 10.69, 5.31], "O14": [1.41, 7.15, 3.74], "O15": [2.46, 1.36, 5.03], "O16": [10.0, 0.78, 2.23], "O17": [8.26, 1.19, 7.16], "O18": [8.86, 2.32, 9.85], "O19": [8.72, 3.81, 4.57], "O20": [0.76, 10.02, 3.03], "O21": [8.19, 4.95, 10.36], "O22": [0.47, 8.38, 8.57], "O23": [3.87, 9.91, 2.3], "O24": [2.87, 8.77, 5.28], "O25": [8.31, 9.67, 8.05], "O26": [4.74, 6.94, 1.35], "O27": [3.66, 5.22, 3.93], "O28": [5.63, 8.47, 4.0], "O29": [10.45, 9.1, -0.01], "O30": [10.24, 5.45, 3.1], "O31": [7.9, 7.93, 10.43], "O32": [3.59, 4.81, 8.78], "O33": [10.65, 6.36, 0.24], "O34": [5.71, 0.81, 1.76], "O35": [0.77, 2.86, 8.81], "O36": [5.37, 4.53, 0.22], "O37": [4.52, 6.53, 6.08], "O38": [5.31, 8.5, 7.76], "O39": [2.96, -0.4, 8.24], "O40": [6.33, 2.83, 9.13], "O41": [6.06, 6.21, 9.04], "O42": [3.1, 2.01, 10.81], "O43": [4.62, 3.0, 5.43], "O44": [2.4, 5.02, 1.35], "O45": [8.42, 0.02, 10.83], "O46": [0.68, 5.55, 8.78], "O47": [0.11, 0.12, 7.93], "O48": [1.96, 4.44, 5.77], "O49": [3.23, 2.32, 8.07], "O50": [1.15, 3.18, 3.33], "O51": [1.83, 8.14, 1.21], "O52": [6.68, 4.62, 6.57], "O53": [9.13, 4.09, 7.77], "O54": [2.13, 7.05, 7.15], "O55": [10.56, 2.51, 5.88], "O56": [5.52, 8.52, 10.67], "O57": [10.68, 3.56, 0.59], "O58": [6.91, 1.3, 4.12], "O59": [7.58, 6.55, 1.63], "O60": [3.23, 7.63, 9.7], "O61": [6.18, 4.54, 3.26], "O62": [4.07, 2.88, 2.43], "O63": [1.91, 1.2, 2.07], "Sc64": [10.06, 7.41, 4.41], "Sc65": [0.09, 4.18, 4.66], "Sc66": [9.51, 1.89, 0.65], "Sc67": [7.46, 0.83, 9.07], "Sc68": [2.32, 8.95, 3.33], "Sc69": [8.28, 4.92, 2.87], "Sc70": [6.18, 2.53, 2.78], "Sc71": [9.14, 7.6, 0.65], "Sc72": [4.33, 9.62, 9.21], "Sc73": [4.37, 3.19, 9.66], "Sc74": [5.67, 10.42, 3.31], "Sc75": [9.24, 10.09, 2.96], "Sc76": [8.39, 1.95, 5.29], "Sc77": [3.9, 1.34, 6.37], "Sc78": [4.17, 6.64, 8.16], "Sc79": [3.02, 3.25, 4.24], "Sc80": [0.97, 10.42, 0.84], "Sc81": [5.35, 4.88, 5.12], "Sc82": [6.25, 6.8, 0.02], "Sc83": [10.0, 2.2, 7.77], "Sc84": [7.33, 7.86, 3.26], "Sc85": [7.17, 3.7, -0.13], "Sc86": [10.22, 4.27, 10.02], "Sc87": [0.98, 6.3, 1.9], "Sc88": [4.82, 8.74, 5.77], "Sc89": [7.22, 7.95, 8.52], "Sc90": [1.62, 9.13, 6.96], "Sc91": [6.76, 10.26, 0.19], "Sc92": [7.28, 4.61, 8.44], "Sc93": [1.68, 3.15, 1.28], "Sc94": [10.01, 9.87, 9.41], "Sc95": [1.87, 1.11, 9.23], "Sc96": [1.27, 7.26, 10.09], "Sc97": [8.44, 5.31, 6.04], "Sc98": [4.36, 5.07, 1.99], "Sc99": [3.74, 8.54, 0.66], "Sc100": [0.73, 1.2, 3.98], "Sc101": [2.01, 4.13, 7.79], "Sc102": [9.27, 10.05, 6.22], "Sc103": [10.61, 6.81, 7.54], "Sc104": [2.6, 6.42, 5.29], "Nb105": [3.73, 1.02, 1.32]}}, "gap_in_hse06_ev": 5.51, "gap_in_r2scan_ev": 4.24, "levels": [{"charges": "+2/+1", "above_valence_edge_in_hse06_ev": 3.53, "below_conduction_edge_in_hse06_ev": 1.98, "above_valence_edge_in_r2scan_ev": 2.87}, {"charges": "+1/0", "above_valence_edge_in_hse06_ev": 4.21, "below_conduction_edge_in_hse06_ev": 1.3, "above_valence_edge_in_r2scan_ev": 3.42}, {"charges": "0/−1", "above_valence_edge_in_hse06_ev": 4.58, "below_conduction_edge_in_hse06_ev": 0.93, "above_valence_edge_in_r2scan_ev": 3.64}], "vertical_levels": [{"from_charge": "+2", "to_charge": "+1", "above_valence_edge_in_hse06_ev": 4.58, "below_conduction_edge_in_hse06_ev": 0.93}, {"from_charge": "+1", "to_charge": "+2", "above_valence_edge_in_hse06_ev": 2.44, "below_conduction_edge_in_hse06_ev": 3.07}, {"from_charge": "+1", "to_charge": "0", "above_valence_edge_in_hse06_ev": 5.18, "below_conduction_edge_in_hse06_ev": 0.33}, {"from_charge": "0", "to_charge": "+1", "above_valence_edge_in_hse06_ev": 3.16, "below_conduction_edge_in_hse06_ev": 2.35}], "u_by_charge_in_hse06_ev": {"+1": 0.68, "0": 0.37}, "states_in_hse06": [{"charge": "+2", "unpaired_electrons": 0, "lowest_of_the_charges_tried_at_fermi_levels": "below 3.53 eV", "formation_energy_in_r2scan_ev": -2.33, "correction_included_in_hse06_ev": 0.48, "bonds_of_the_added_Nb": "O at 1.86, O at 1.90, O at 1.95, O at 2.02, O at 2.11, O at 2.23 Å", "unpaired_electrons_tried_in_either_method": [0], "starts": {"HSE06": 1, "r²SCAN": 6}, "largest_force_ev_per_angstrom": 0.018, "relaxed_positions_of_atoms_that_moved_over_0.15_angstrom": {"O12": [3.18, 10.1, 10.85], "O42": [3.24, 1.93, 11.0], "Sc80": [0.85, 10.37, 0.91], "Sc95": [1.76, 1.05, 9.13], "Sc100": [0.69, 1.2, 4.15]}}, {"charge": "+1", "unpaired_electrons": 1, "carriers": "on or beside the defect", "lowest_of_the_charges_tried_at_fermi_levels": "above 3.53 eV and below 4.21 eV", "formation_energy_in_r2scan_ev": 0.54, "correction_included_in_hse06_ev": 0.15, "bonds_of_the_added_Nb": "O at 1.93, O at 1.96, O at 1.99, O at 2.17, O at 2.20, O at 2.28 Å", "atoms_with_most_spin": [{"atom": "Nb105", "spin": 0.75}], "unpaired_electrons_tried_in_either_method": [1], "starts": {"HSE06": 1, "r²SCAN": 8}, "largest_force_ev_per_angstrom": 0.015}, {"charge": "0", "unpaired_electrons": 2, "carriers": "on or beside the defect", "lowest_of_the_charges_tried_at_fermi_levels": "above 4.21 eV and below 4.58 eV", "formation_energy_in_r2scan_ev": 3.97, "bonds_of_the_added_Nb": "O at 2.02, O at 2.05, O at 2.06, O at 2.22, O at 2.27, O at 2.41 Å", "atoms_with_most_spin": [{"atom": "Nb105", "spin": 1.43}], "other_minima": [{"uncorrected_energy_over_this_in_hse06_ev": 0.24, "unpaired_electrons": 0}], "unpaired_electrons_tried_in_either_method": [0, 2], "starts": {"HSE06": 2, "r²SCAN": 14}, "largest_force_ev_per_angstrom": 0.022}, {"charge": "−1", "unpaired_electrons": 1, "carriers": "on or beside the defect", "lowest_of_the_charges_tried_at_fermi_levels": "above 4.58 eV", "formation_energy_in_r2scan_ev": 7.6, "correction_included_in_hse06_ev": 0.02, "bonds_of_the_added_Nb": "O at 2.00, O at 2.04, O at 2.11, O at 2.13, O at 2.20 Å", "atoms_with_most_spin": [{"atom": "Nb105", "spin": 0.72}], "other_minima": [{"uncorrected_energy_over_this_in_hse06_ev": -0.03, "unpaired_electrons": 3, "carriers": "some trapped elsewhere in the film"}], "unpaired_electrons_tried_in_either_method": [1, 3], "starts": {"HSE06": 2, "r²SCAN": 13}, "largest_force_ev_per_angstrom": 0.045, "relaxed_positions_of_atoms_that_moved_over_0.15_angstrom": {"O1": [8.02, 3.17, 1.7], "O4": [9.43, 8.43, 2.71], "O6": [5.91, -0.08, 9.69], "O7": [10.55, 8.58, 6.0], "O8": [7.91, 9.39, 4.68], "O10": [7.09, 9.71, 2.03], "O12": [3.2, 9.97, 10.99], "O13": [5.07, 10.66, 5.47], "O20": [1.13, 10.06, 2.98], "O21": [8.06, 4.73, 10.42], "O23": [4.07, 9.92, 2.28], "O26": [4.88, 6.89, 1.31], "O28": [5.45, 8.35, 4.01], "O31": [8.03, 7.76, 10.42], "O34": [5.91, 1.53, 1.03], "O42": [3.03, 2.07, 10.69], "O51": [1.98, 8.03, 1.24], "O58": [7.27, 1.17, 3.95], "Sc68": [2.52, 8.85, 3.3], "Sc71": [9.21, 7.78, 0.79], "Sc74": [5.73, 10.45, 3.55], "Sc75": [8.83, 10.41, 3.0], "Sc76": [8.54, 2.01, 5.29], "Sc82": [6.43, 6.63, 0.02], "Sc85": [7.01, 3.39, -0.02], "Sc91": [6.65, 10.43, 0.11], "Sc92": [7.24, 4.46, 8.5], "Sc99": [3.86, 8.46, 0.58], "Sc102": [9.11, 10.03, 6.16], "Nb105": [4.0, 0.91, 1.74]}}]}